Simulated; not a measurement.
{"film": "amorphous SiO₂", "guest": "Hf", "charge": "+1", "method": "Plane-wave PAW DFT in our DFT code, at Γ, in fixed periodic cells with one added atom of the guest. Many starts were proposed by a learned potential, and r²SCAN found every structure here, with a cutoff of 330 eV, coarse grids and a held total spin. Energies are single points at those structures, with a free spin and the program's search for lower electronic states, in r²SCAN, r²SCAN+rVV10 and PBEsol at 570 eV, and in HSE06 and DD-PBE0 at 510 eV. (The cutoffs are smooth, and the program's warnings quote their upper ends, 10% higher.) Another method may prefer another site, spin or path than r²SCAN's. DD-PBE0 is PBE0 with 1/ε∞ of exact exchange, here 0.47. A full shell with a wide gap was tested for a magnetic state only in r²SCAN. There is no spin–orbit coupling, and no thermal or zero-point term. A cell's highest filled and lowest empty Kohn–Sham levels are given where they lie at the guest, shifted for its images, which can put them outside the gap.", "cells": "The film is modelled by 6 periodic cells, with no surface, which were chosen from 12 for a low energy, a wide gap and few dangling bonds. First the learned potential PET-MAD-S 1.6 quenched them from the melt at a median rate of about 80 K/ps, with springs to keep hot anions from pairing. r²SCAN, in an earlier build of our DFT code, then aged each by keeping whichever of over 100 local disturbances lowered it, and r²SCAN+rVV10 relaxed it to zero stress. This record uses 4 of them.", "check_against_measurements": "This missed its check. In SiO₂, r²SCAN's barriers of Na⁺ and Cu⁺ are 32% and 19% under those from transit times in thermal oxide: 0.66 eV (Stagg, Appl. Phys. Lett., 1977) and 0.93 ± 0.2 eV (Shacham-Diamand et al., J. Electrochem. Soc., 1993, where the charge is our assumption). Ag⁺'s and Cs⁺'s are 56% and 35% under measurements that may include an ion's injection or its release from a trap.", "known_errors": "Cells' barriers scatter by a median 21% of their mean. A missed chain leaves a barrier too high, and a missed site too low. Searched twice as hard from another seed, 11 barriers under 2.8 eV moved by a mean of 7% (37% at worst). Higher ones are usually too high: 11 moved by a mean of 12% (39% at worst), mostly downwards. The RPA, at r²SCAN's structures, differed from 113 full shells' barriers by a mean of 4%, and VASP's r²SCAN from 14 barriers by 1%. In cells four times as large, 9 barriers at charge +1 moved by a mean of 1.4%, and 3 other saddles weren't found again. Real films have rarer and deeper traps, and other defects, than a few small cells do.", "film_alone": {"atoms_in_a_cell": {"O": 72, "Si": 36}, "density_g_per_cm3": 2.24, "r²SCAN_permittivity_at_Γ_as_a_median_of_three_cells": {"static": 3.82, "optical": 2.14}, "gap_at_Γ_eV": {"r²SCAN": 6.39, "r²SCAN+rVV10": 6.27, "PBEsol": 5.66, "HSE06": 7.5, "DD-PBE0": 10.58}}, "definitions": "A cell's barrier is the highest top on the lowest chain of hops found that takes the guest from its lowest site to a site at least 10 Å away, and counts from the lowest site. The search, in r²SCAN, pulled the guest from the low sites in many directions, ran elastic bands between some of them, converged the saddles that mattered, and relaxed to both sides of each. The other methods were run only at the first site and r²SCAN's one or two highest tops, so they can miss their own highest. It's that atom's own barrier, with no field and no other defect. The charge is the whole cell's, and the barrier has no correction for its images. The film's strain energy is that of its atoms as they stand, with the guest taken away, over the untouched film. Its lasting change compares the last site with the first, each emptied and relaxed. Two of the film's atoms count as bonded up to 0.33 Å over their covalent radii's sum, unless both are Si, Ge, B or P and they share two or more N, O or C neighbours. A bond is listed as broken or made only if their distance also changes by over 0.5 Å, and a metal's contacts with metals, Si or Ge aren't listed.", "this_charge's_mean_energy_over_the_stablest_at_mid-gap_eV": {"r²SCAN": 0.0, "HSE06": 0.17}, "mean_barrier_eV": {"r²SCAN": 3.63, "r²SCAN+rVV10": 3.6, "PBEsol": 3.61, "HSE06": 3.67, "DD-PBE0": 3.75}, "methods_spread_percent_of_r²SCAN's": 4, "methods_agree_on_the_cells'_order": true, "rates": {"about": "log₁₀ of the rate a second of such a move, from each method's mean barrier, with an assumed prefactor of 10¹³ a second, no field, and the film and the charge unchanged. An error of 0.2 eV is 1.5 powers of ten at 400 °C.", "100 °C": {"r²SCAN": -36.0, "r²SCAN+rVV10": -35.6, "PBEsol": -35.8, "HSE06": -36.6, "DD-PBE0": -37.6, "r²SCAN's_slowest_and_fastest_cells": [-47.1, -28.4]}, "400 °C": {"r²SCAN": -14.2, "r²SCAN+rVV10": -14.0, "PBEsol": -14.0, "HSE06": -14.5, "DD-PBE0": -15.1, "r²SCAN's_slowest_and_fastest_cells": [-20.3, -10.0]}}, "by_cell": {"cell 1": {"search": "10 paths that a learned potential proposed, 421 pulls (66 of them drawing together atoms of the film that had lost a bond) and 13 bands met 253 sites and 55 converged saddles, in 16,684 force calls, of which the last 7,233 gained little or nothing.", "barrier_eV": {"r²SCAN": 3.07, "r²SCAN+rVV10": 3.03, "PBEsol": 2.65, "HSE06": 3.21, "DD-PBE0": 3.25}, "r²SCAN": {"lowest_site": {"film's_bonds_changed": {"broken": {"Si–O": 2}}, "neighbours_Å": "O 1.90, O 1.95, O 2.06, O 2.17, O 2.30, O 2.56", "guest's_Bader_charge_e": 2.71, "cell's_moment_μB": 1.0, "guest's_Hirshfeld_moment_μB": 0.04, "highest_filled_level": {"over_the_film's_valence_edge_eV": 3.38, "share_on_the_guest": 0.01}, "lowest_empty_level": {"over_the_film's_valence_edge_eV": 5.09, "share_on_the_guest": 0.39}, "film's_strain_energy_eV": 12.5, "atoms_within_3.6_Å_of_the_guest_xyz": "O -1.00 -1.11 -1.17; O 1.84 -0.20 -0.60; O -0.76 1.81 -0.59; O -1.54 0.53 1.44; O -0.15 -1.41 1.81; O 1.68 1.52 1.19; Si 2.81 0.90 0.06; Si -1.72 -0.89 2.23; Si -2.50 1.74 0.46; O 1.22 -3.05 0.43; Si -2.00 -1.65 -2.34; Si -0.59 3.01 -1.74; Si 0.52 -2.96 1.88"}, "highest_top": {"distance_from_the_lowest_site_Å": 4.0, "film's_bonds_changed_since_then": {"made": {"Si–O": 2}}, "neighbours_Å": "O 2.13, O 2.17, O 2.25, O 2.35, O 2.42, O 2.49", "guest's_Bader_charge_e": 1.65, "cell's_moment_μB": 1.0, "guest's_Hirshfeld_moment_μB": 0.59, "lowest_empty_level": {"over_the_film's_valence_edge_eV": 4.3, "share_on_the_guest": 0.44}, "film's_strain_energy_eV": 4.71, "atoms_within_3.6_Å_of_the_guest_xyz": "O -1.80 -0.88 0.74; O 1.94 0.18 -0.96; O -0.99 -0.16 -2.02; O 1.11 2.01 0.48; O -1.75 1.61 -0.49; O 0.25 0.71 2.38; Si -0.84 -2.24 1.41; Si 1.89 -1.58 -1.54; Si 2.13 1.81 -0.80; Si 0.37 2.30 1.94; Si -1.85 1.24 -2.08; O -0.04 -1.87 2.81; Si -0.71 -1.48 -3.01; O 0.85 -1.80 -2.80; Si -2.40 2.40 0.81; O -1.12 2.86 1.68; Si -3.35 -0.30 0.97; Si 0.61 -0.54 3.43; O -0.25 -3.49 0.53"}, "hops": [{"top_eV": 2.55, "neighbours_at_the_top_Å": "O 1.97, O 2.37, O 2.39, O 2.45, Si 2.47, O 2.50", "next_site_eV": 2.21, "neighbours_there_Å": "O 2.05, O 2.25, O 2.32, O 2.37, O 2.38, Si 2.60", "guest_moves_Å": 3.1, "film's_largest_move_Å": 2.6, "lesser_sites_passed": 3}, {"top_eV": 3.01, "neighbours_at_the_top_Å": "O 2.05, O 2.26, O 2.26, O 2.28, O 2.41, O 2.57, Si 3.06", "next_site_eV": 1.52, "neighbours_there_Å": "O 1.99, O 2.03, O 2.33, O 2.44, O 2.47, Si 2.56, O 2.71", "guest_moves_Å": 0.8, "film's_largest_move_Å": 1.2, "lesser_sites_passed": 2}, {"top_eV": 1.98, "neighbours_at_the_top_Å": "O 1.99, O 2.25, O 2.34, O 2.44, O 2.46, Si 2.53", "next_site_eV": 1.53, "neighbours_there_Å": "O 1.98, O 2.32, O 2.37, O 2.40, O 2.43, O 2.50, Si 2.60", "guest_moves_Å": 0.3, "film's_largest_move_Å": 1.6}, {"top_eV": 3.07, "neighbours_at_the_top_Å": "O 2.13, O 2.17, O 2.25, O 2.35, O 2.42, O 2.49", "next_site_eV": 1.29, "neighbours_there_Å": "O 1.91, O 2.28, O 2.45, O 2.46, O 2.56, Si 2.73", "guest_moves_Å": 1.0, "film's_largest_move_Å": 1.3}, {"top_eV": 2.3, "neighbours_at_the_top_Å": "O 1.86, O 2.40, Si 2.54, O 2.66, O 2.97", "next_site_eV": 1.3, "neighbours_there_Å": "O 1.90, O 2.31, O 2.54, O 2.56, Si 2.67", "guest_moves_Å": 4.6, "film's_largest_move_Å": 1.5, "lesser_sites_passed": 6}, {"top_eV": 3.0, "neighbours_at_the_top_Å": "O 2.12, O 2.24, O 2.43, O 2.66", "next_site_eV": 2.53, "neighbours_there_Å": "O 2.30, O 2.32, O 2.36, O 2.45", "guest_moves_Å": 2.9, "film's_largest_move_Å": 1.5, "lesser_sites_passed": 2}], "film's_bonds_changed_at_the_end": {"made": {"Si–O": 2}}, "lasting_change_in_the_film_eV": 0.0}}, "cell 2": {"search": "11 paths that a learned potential proposed, 507 pulls (110 of them drawing together atoms of the film that had lost a bond) and 23 bands met 331 sites and 55 converged saddles, in 23,068 force calls, of which the last 7,481 gained little or nothing.", "barrier_eV": {"r²SCAN": 4.45, "r²SCAN+rVV10": 4.45, "PBEsol": 4.73, "HSE06": 4.45, "DD-PBE0": 4.44}, "r²SCAN": {"lowest_site": {"film's_bonds_changed": {"broken": {"Si–O": 4}, "made": {"Si–O": 1, "Si–Si": 1}}, "neighbours_Å": "O 1.89, O 1.92, O 1.94, O 2.18, O 2.32", "guest's_Bader_charge_e": 2.71, "cell's_moment_μB": 1.0, "guest's_Hirshfeld_moment_μB": 0.01, "highest_filled_level": {"over_the_film's_valence_edge_eV": 1.57, "share_on_the_guest": 0.0}, "lowest_empty_level": {"over_the_film's_valence_edge_eV": 3.74, "share_on_the_guest": 0.01}, "film's_strain_energy_eV": 14.71, "atoms_within_3.6_Å_of_the_guest_xyz": "O 1.17 0.19 1.47; O -1.11 -1.55 0.29; O 1.07 -0.18 -1.60; O -1.80 1.18 0.32; O 0.24 2.27 -0.40; Si -1.32 2.71 -0.13; Si 0.63 -0.32 -3.15; Si 1.45 0.59 3.00; O 2.84 1.87 0.17; Si -1.97 -2.82 -0.17; Si 1.77 2.96 -0.30"}, "highest_top": {"distance_from_the_lowest_site_Å": 4.1, "film's_bonds_changed_since_then": {"broken": {"Si–O": 1, "Si–Si": 1}, "made": {"Si–O": 4}}, "neighbours_Å": "O 2.39, O 2.44, O 3.00", "guest's_Bader_charge_e": 1.0, "cell's_moment_μB": 1.0, "guest's_Hirshfeld_moment_μB": 0.82, "highest_filled_level": {"over_the_film's_valence_edge_eV": 2.81, "share_on_the_guest": 0.83}, "lowest_empty_level": {"over_the_film's_valence_edge_eV": 4.37, "share_on_the_guest": 0.83}, "film's_strain_energy_eV": 0.68, "atoms_within_3.6_Å_of_the_guest_xyz": "O -1.35 1.83 0.75; O 1.03 2.21 0.14; Si -0.45 2.87 -0.16; O 1.92 -0.29 -2.29; O -0.91 2.54 -1.65; O 0.29 -2.25 -2.23; Si 2.22 2.39 1.32; O 3.09 1.02 1.46; Si -2.79 1.65 1.52"}, "hops": [{"top_eV": 1.55, "neighbours_at_the_top_Å": "O 1.88, O 1.91, O 1.91", "next_site_eV": 0.82, "neighbours_there_Å": "O 1.89, O 1.91, O 1.92, O 2.30", "guest_moves_Å": 1.9, "film's_largest_move_Å": 0.8}, {"top_eV": 2.78, "top_is": "the highest point of a pull or a band, as no saddle converged", "neighbours_at_the_top_Å": "O 1.91, O 1.92, O 1.92, O 2.34, O 2.71", "next_site_eV": 2.2, "neighbours_there_Å": "O 1.92, O 1.94, O 1.96, Si 2.77", "guest_moves_Å": 0.5, "film's_largest_move_Å": 2.2}, {"top_eV": 3.33, "neighbours_at_the_top_Å": "O 1.89, O 2.17, O 2.34, O 2.41, Si 2.50", "next_site_eV": 2.57, "neighbours_there_Å": "O 1.89, O 2.35, O 2.35, O 2.44, Si 2.52", "guest_moves_Å": 1.2, "film's_largest_move_Å": 1.8, "lesser_sites_passed": 1}, {"top_eV": 4.45, "neighbours_at_the_top_Å": "O 2.39, O 2.44, O 3.00", "next_site_eV": 3.37, "neighbours_there_Å": "O 2.22, O 2.32, O 2.50, O 2.59", "guest_moves_Å": 6.3, "film's_largest_move_Å": 1.0, "lesser_sites_passed": 4}, {"top_eV": 4.08, "neighbours_at_the_top_Å": "O 2.20, O 2.45", "next_site_eV": 3.29, "neighbours_there_Å": "O 2.19, O 2.23, O 2.55, O 2.61", "guest_moves_Å": 3.7, "film's_largest_move_Å": 0.6, "lesser_sites_passed": 3}, {"top_eV": 4.21, "neighbours_at_the_top_Å": "O 2.32, O 2.47, O 2.51, O 2.58, O 2.94", "next_site_eV": 3.74, "neighbours_there_Å": "O 2.26, O 2.36, O 2.39, O 2.41", "guest_moves_Å": 3.6, "film's_largest_move_Å": 0.4, "lesser_sites_passed": 2}], "film's_bonds_changed_at_the_end": {"broken": {"Si–O": 1, "Si–Si": 1}, "made": {"Si–O": 4}}, "lasting_change_in_the_film_eV": -12.48}}, "cell 3": {"search": "9 paths that a learned potential proposed, 857 pulls (128 of them drawing together atoms of the film that had lost a bond) and 25 bands met 342 sites and 70 converged saddles, in 31,606 force calls, of which the last 4,909 gained little or nothing.", "barrier_eV": {"r²SCAN": 3.38, "r²SCAN+rVV10": 3.34, "PBEsol": 3.16, "HSE06": 3.4, "DD-PBE0": 3.6}, "r²SCAN": {"lowest_site": {"film's_bonds_changed": {"broken": {"Si–O": 2}}, "neighbours_Å": "O 1.91, O 1.92, O 2.30, O 2.33, Si 2.67", "guest's_Bader_charge_e": 2.3, "cell's_moment_μB": 1.0, "guest's_Hirshfeld_moment_μB": 0.3, "highest_filled_level": {"over_the_film's_valence_edge_eV": 2.47, "share_on_the_guest": 0.27}, "lowest_empty_level": {"over_the_film's_valence_edge_eV": 4.04, "share_on_the_guest": 0.33}, "film's_strain_energy_eV": 10.02, "atoms_within_3.6_Å_of_the_guest_xyz": "O 1.82 -0.51 -0.27; O -0.77 -1.32 1.16; O -0.60 0.63 -2.13; O 0.10 2.27 -0.52; Si 0.26 1.57 2.14; O -2.73 -0.55 -1.27; Si -0.41 2.31 -2.07; Si -1.95 -0.20 -2.66; Si 2.77 -1.83 -0.15; Si 1.44 3.04 0.15; Si -1.51 -1.84 2.51; O 1.30 2.79 1.73; O 2.68 2.31 -0.53"}, "highest_top": {"distance_from_the_lowest_site_Å": 4.9, "film's_bonds_changed_since_then": {"broken": {"Si–O": 1}, "made": {"Si–O": 2}}, "neighbours_Å": "O 1.88, O 2.17, O 2.19, O 2.26", "guest's_Bader_charge_e": 2.02, "cell's_moment_μB": 1.0, "guest's_Hirshfeld_moment_μB": 0.71, "lowest_empty_level": {"over_the_film's_valence_edge_eV": 3.86, "share_on_the_guest": 0.74}, "film's_strain_energy_eV": 8.06, "atoms_within_3.6_Å_of_the_guest_xyz": "O 1.40 -0.95 -0.81; O -0.64 -0.22 2.06; O -0.40 1.93 0.96; O 0.64 1.82 -1.17; Si -0.72 1.43 2.49; Si 1.30 -1.27 -2.42; Si 0.31 3.05 -0.05; O -0.21 -1.37 -2.99; Si 1.85 1.64 -2.39; O 1.75 0.19 -3.03"}, "hops": [{"top_eV": 1.66, "neighbours_at_the_top_Å": "O 1.98, O 2.02, O 2.08, O 2.25, O 2.37, O 2.44", "next_site_eV": 0.68, "neighbours_there_Å": "O 1.93, O 1.95, O 1.98, O 2.28, O 2.44", "guest_moves_Å": 1.2, "film's_largest_move_Å": 3.1, "lesser_sites_passed": 3}, {"top_eV": 2.4, "neighbours_at_the_top_Å": "O 1.90, O 1.93, O 2.23, O 2.30, Si 2.61", "next_site_eV": 1.44, "neighbours_there_Å": "O 1.90, O 2.13, O 2.29, O 2.41", "guest_moves_Å": 2.6, "film's_largest_move_Å": 2.7, "lesser_sites_passed": 4}, {"top_eV": 3.38, "neighbours_at_the_top_Å": "O 1.88, O 2.17, O 2.19, O 2.26", "next_site_eV": 1.19, "neighbours_there_Å": "O 1.87, O 1.91, O 2.23, O 2.25", "guest_moves_Å": 2.0, "film's_largest_move_Å": 1.6, "lesser_sites_passed": 2}, {"top_eV": 2.51, "neighbours_at_the_top_Å": "O 1.86, O 1.87, O 3.00", "next_site_eV": 1.83, "neighbours_there_Å": "O 1.92, O 1.94, O 2.33, O 2.39, O 2.68", "guest_moves_Å": 2.4, "film's_largest_move_Å": 1.0, "lesser_sites_passed": 1}, {"top_eV": 3.26, "neighbours_at_the_top_Å": "O 1.76, O 2.08, O 2.28, O 2.34, O 2.42", "next_site_eV": 0.95, "neighbours_there_Å": "O 1.91, O 1.94, O 2.23, O 2.27, O 2.90", "guest_moves_Å": 2.7, "film's_largest_move_Å": 4.0, "lesser_sites_passed": 2}, {"top_eV": 3.07, "neighbours_at_the_top_Å": "O 1.91, O 1.91, O 2.33, O 2.45, O 3.00", "next_site_eV": 2.76, "neighbours_there_Å": "O 1.90, O 1.94, O 2.41, O 2.48, O 2.66", "guest_moves_Å": 4.0, "film's_largest_move_Å": 2.7, "lesser_sites_passed": 5}], "film's_bonds_changed_at_the_end": {"broken": {"Si–O": 3}, "made": {"Si–O": 3}}, "lasting_change_in_the_film_eV": 6.85}}, "cell 4": {"search": "9 paths that a learned potential proposed, 422 pulls (126 of them drawing together atoms of the film that had lost a bond) and 20 bands met 295 sites and 57 converged saddles, in 21,086 force calls, of which the last 7,766 gained little or nothing.", "barrier_eV": {"r²SCAN": 3.6, "r²SCAN+rVV10": 3.56, "PBEsol": 3.92, "HSE06": 3.62, "DD-PBE0": 3.7}, "r²SCAN": {"lowest_site": {"film's_bonds_changed": {"broken": {"Si–O": 2}, "made": {"Si–Si": 1}}, "neighbours_Å": "O 1.90, O 1.96, O 2.31, O 2.40, O 2.47, O 2.76", "guest's_Bader_charge_e": 2.17, "cell's_moment_μB": 1.0, "guest's_Hirshfeld_moment_μB": 0.77, "highest_filled_level": {"over_the_film's_valence_edge_eV": 3.14, "share_on_the_guest": 0.68}, "lowest_empty_level": {"over_the_film's_valence_edge_eV": 5.15, "share_on_the_guest": 0.35}, "film's_strain_energy_eV": 9.28, "atoms_within_3.6_Å_of_the_guest_xyz": "O 0.55 1.63 -0.80; O -0.63 -0.50 -1.79; O -1.07 -1.97 0.56; O -0.46 1.54 1.78; O 0.44 -0.98 2.22; O -2.55 0.88 0.56; Si -0.39 -2.40 1.99; Si -2.11 -1.00 -2.24; Si -2.04 2.03 1.60; Si 1.30 2.23 -2.07; Si -2.03 -2.64 -0.68; O 2.00 2.33 1.54; Si 0.86 2.11 2.62"}, "highest_top": {"distance_from_the_lowest_site_Å": 4.1, "film's_bonds_changed_since_then": {"broken": {"Si–O": 2, "Si–Si": 1}, "made": {"Si–O": 1}}, "neighbours_Å": "O 1.92, O 2.01, O 2.14, O 2.17, O 2.24, O 2.29, Si 3.02", "guest's_Bader_charge_e": 2.61, "cell's_moment_μB": 1.0, "guest's_Hirshfeld_moment_μB": 0.02, "highest_filled_level": {"over_the_film's_valence_edge_eV": 3.08, "share_on_the_guest": 0.01}, "lowest_empty_level": {"over_the_film's_valence_edge_eV": 4.09, "share_on_the_guest": 0.26}, "film's_strain_energy_eV": 15.3, "atoms_within_3.6_Å_of_the_guest_xyz": "O -0.16 1.76 -0.76; O 1.22 -0.25 1.57; O -1.35 -1.53 0.66; O 0.73 -1.82 -0.93; O -1.39 0.68 1.62; O 2.20 0.19 -0.63; Si 1.98 -1.07 -1.73; Si 2.68 0.09 0.99; Si -1.78 -0.88 2.14; Si -1.19 0.08 -2.77; Si 0.48 3.03 -0.03; Si -0.83 -3.02 -0.09; O 0.16 2.80 1.57; Si -0.80 1.97 2.56; O 1.45 -0.24 -3.02"}, "hops": [{"top_eV": 2.66, "neighbours_at_the_top_Å": "O 1.95, O 2.04, O 2.25, O 2.32, O 2.58, O 2.67", "next_site_eV": 0.91, "neighbours_there_Å": "O 1.94, O 1.95, O 1.98, O 2.24, O 2.55, Si 2.85", "guest_moves_Å": 4.2, "film's_largest_move_Å": 1.8, "lesser_sites_passed": 6}, {"top_eV": 3.6, "top_is": "the highest point of a pull or a band, as no saddle converged", "neighbours_at_the_top_Å": "O 1.92, O 2.01, O 2.14, O 2.17, O 2.24, O 2.29, Si 3.02", "next_site_eV": 1.66, "neighbours_there_Å": "O 1.96, O 1.96, O 2.00, O 2.31, Si 2.85, Si 2.87", "guest_moves_Å": 1.2, "film's_largest_move_Å": 2.1}, {"top_eV": 3.18, "neighbours_at_the_top_Å": "O 1.87, O 2.16, O 2.43, Si 2.61, O 2.93", "next_site_eV": 1.64, "neighbours_there_Å": "O 1.88, O 2.28, O 2.32, Si 2.68", "guest_moves_Å": 1.6, "film's_largest_move_Å": 1.8, "lesser_sites_passed": 2}, {"top_eV": 2.58, "top_is": "the highest point of a pull or a band, as no saddle converged", "neighbours_at_the_top_Å": "O 1.88, O 2.29, Si 2.49, O 2.69", "next_site_eV": 1.5, "neighbours_there_Å": "O 1.88, O 2.29, O 2.32, Si 2.68", "guest_moves_Å": 0.1, "film's_largest_move_Å": 1.1}, {"top_eV": 3.57, "neighbours_at_the_top_Å": "O 2.28, O 2.63, O 2.70", "next_site_eV": 1.12, "neighbours_there_Å": "O 1.91, O 2.25, O 2.40, Si 2.58", "guest_moves_Å": 7.4, "film's_largest_move_Å": 1.4, "lesser_sites_passed": 10}, {"top_eV": 2.91, "neighbours_at_the_top_Å": "O 2.14, O 2.14, O 2.62, Si 2.70, O 2.80", "next_site_eV": 2.73, "neighbours_there_Å": "O 1.91, O 2.41, O 2.48, Si 2.65, O 2.66", "guest_moves_Å": 1.5, "film's_largest_move_Å": 1.5, "lesser_sites_passed": 1}], "film's_bonds_changed_at_the_end": {"broken": {"Si–O": 1, "Si–Si": 1}, "made": {"Si–O": 2}}, "lasting_change_in_the_film_eV": 0.0}}}, "doubts": ["Some of these results are doubtful; see the notes after them."], "notes_on_the_results": {"doubts": ["At the highest top in cell 2, the state in DD-PBE0 has a moment of about 3 μB, but the structure was found with 1.", "At the highest top in cell 3, in r²SCAN, r²SCAN+rVV10, PBEsol and HSE06, an electron lies in the film, away from the guest.", "In cell 3 the guest leaves the film damaged, so a lower way probably exists, which may be a collective one.", "The highest top in cell 4 is the highest point of a pull or a band, as no saddle converged, so it's rough."]}, "run_times": ["further relaxations at one charge, in r²SCAN at the searches' cutoff, in our DFT code, 4 runs (109 atoms): 128 to 170 s each on one H100.", "a stretch of the search for hops, in r²SCAN at the searches' cutoff, in our DFT code, 10 runs (109 atoms): 706 to 4,223 s each on one H100.", "searches for saddles and their ends with a learned potential, and not DFT, 8 runs (109 atoms): 600 to 977 s each on one shared H100.", "saddles from proposed paths, in r²SCAN at the searches' cutoff, in our DFT code, 4 runs (109 atoms): 330 to 589 s each on one H100.", "single points in r²SCAN, with the search for lower states, in our DFT code, 14 runs (108 to 109 atoms): 48 to 1,460 s each on 8 vCPUs (AMD EPYC 9755).", "single points in r²SCAN, then r²SCAN+rVV10, then PBEsol, with the search for lower states, in our DFT code, 11 runs (109 atoms): 169 to 390 s each on 8 vCPUs (AMD EPYC 9755).", "single points in HSE06, then DD-PBE0, with the search for lower states, in our DFT code, 11 runs (109 atoms): 27 to 74 s each on one H100.", "relaxations of the film with the guest taken out, in r²SCAN at the searches' cutoff, in our DFT code, 4 runs (108 atoms): 158 to 359 s each on 4 vCPUs (AMD EPYC 9755).", "bands that could complete a lower chain, in r²SCAN at the searches' cutoff, in our DFT code, 2 runs (109 atoms): 83 to 152 s each on one H100."]}